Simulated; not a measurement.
{"formula": "Zr3MnAl3Ge2", "space_group": "P-62m", "property": "altermagnetism and spin splitting", "method": {"name": "r²SCAN", "program": "dft", "known_error": "Its classing of a given order agreed with a second analysis for all 137 antiferromagnets in our tests, so it is as sure as the calculated order and structure."}, "notes": ["The remaining notes are on the crystal's structure and ground state.", "r²SCAN can give a metal moments that are too large, or that the real one lacks, and can choose the wrong order."], "structure": {"cell": {"a": 6.678, "c": 4}, "sites": [["Zr", "3f", 0.4012, 0, 0], ["Mn", "1a", 0, 0, 0], ["Al", "3g", 0.7681, 0, 0.5], ["Ge", "2d", "1/3", "2/3", 0.5]], "relaxed_in": "r²SCAN", "starting_structure": "a calculated one from the Alexandria database"}, "values": {"is_altermagnet": false, "largest_spin_moment_within_a_sphere_μB": 1.85}, "ground_state": {"method": "r²SCAN", "program": "dft", "energy_above_hull_meV_per_atom": 70, "magnetic_order": "antiferromagnetic"}, "notes_on_the_results": {"notes": ["In the calculated order, spins are opposed in all of the Mn–Mn pairs at 4.00 Å. The real crystal's pattern can be another.", "It isn't an altermagnet, since a translation takes one spin's atoms to the other's, which makes the two spins' bands the same at every k-point. None of the orders that were searched is one."]}}